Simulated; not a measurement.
{"formula": "Ta2CN", "space_group": "P4/mmm", "property": "orbital make-up of the electronic states", "method": {"name": "r²SCAN, with Löwdin's projections of the states", "program": "our DFT code", "known_error": "In our tests on 61 crystals, our DFT code and VASP agreed within 0.05 eV on a centre and 1 point on a share nine times in ten, but another choice of orbitals often changes a share by 10 to 60% of itself, and typically moves a centre by 0.1 eV, or by 0.3 for an early metal's d and 0.7 for a metal's p."}, "notes": ["Our DFT code projects the states on free atoms' orbitals, made orthogonal by Löwdin's method, and our own script averages over energy, so counts and shares are approximate.", "A shell's centre is the mean energy of the middle 80% of its filled states, over all its element's atoms, and its marks are the means around their 10% and 90% points. Its count includes its share of the bonds, so a formally empty shell has one too.", "What a shell has below the lowest energy that is counted, as in the 2s bands of N, O and F, is left out, so its count can be short.", "Energies are from the Fermi level, and states are counted down to −12 eV. A shell may have gaps between its marks, so its centre is a mean and needn't be a level. Weight in a distant band can pull a mark far out, and the centre too.", "Densities of states are of both spins, and are converged to about 5%, except beside narrow peaks and in dips. Those at the Fermi level are averaged over about 0.1 eV, so beside a steep edge they take in its tail.", "The rest of the states lies in shells that aren't named, such as most elements' outer s, or in no orbital, as between the atoms. Most metals' empty p shells aren't projected on, so their neighbours' counts and shares take in part of that weight.", "These states are calculated without spin–orbit coupling, which would split Ta 5d."], "structure": {"cell": {"a": 3.129, "c": 4.434}, "sites": [["Ta", "1a", 0, 0, 0], ["Ta", "1d", 0.5, 0.5, 0.5], ["C", "1b", 0, 0, 0.5], ["N", "1c", 0.5, 0.5, 0]], "relaxed_in": "r²SCAN", "starting_structure": "an ordered model of a disordered alloy, made by putting other elements into a structure from the Materials Project or the Crystallography Open Database and relaxing it with the learned potential PET-OMat"}, "values": {"filled_shells": {"Ta 5d": {"electrons_per_atom": 3.3, "centre_eV": -4.76, "lower_mark_eV": -8.0, "upper_mark_eV": -0.7}, "C 2p": {"electrons_per_atom": 3.4, "centre_eV": -5.3, "lower_mark_eV": -7.5, "upper_mark_eV": -2.2}, "N 2p": {"electrons_per_atom": 4.1, "centre_eV": -6.85, "lower_mark_eV": -8.6, "upper_mark_eV": -3.8}}, "states_at_the_fermi_level_per_eV_per_atom": 0.36, "mean_states_per_eV_per_atom_in_ranges_from_the_fermi_level": {"−1.5 to 0 eV": 0.3, "−0.3 to 0 eV": 0.35, "0 to 0.3 eV": 0.4, "0 to 1.5 eV": 0.44}, "shares_at_the_fermi_level_percent": {"Ta 5d": 75, "C 2p": 11, "N 2p": 10, "the rest": 5}, "states_at_the_fermi_level_per_eV_per_atom_of_its_element": {"Ta 5d": 0.54, "C 2p": 0.15, "N 2p": 0.14}}, "ground_state": {"method": "r²SCAN", "program": "our DFT code", "energy_above_hull_meV_per_atom": 178, "magnetic_order": "none"}, "notes_on_the_results": {"notes": ["Within 1.5 eV of the Fermi level the density of states, per eV and atom and averaged over about 0.1 eV, is highest (0.54) at +1.40 eV. Within 1.5 eV of the Fermi level it is lowest (0.25) at the lower end of that range.", "The remaining notes are on the crystal's structure and ground state.", "Another structure of this formula, one from the Materials Project in space group I4_1/amd, lies 20 meV per atom below the crystal."]}, "run_times": {"this_property": ["Our DFT code, r²SCAN single point with density of states (4 atoms, 968 k-points, 6,615-point k-mesh for the density of states): 13 s on 4 vCPUs (AMD EPYC)."]}}